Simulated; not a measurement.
{"formula": "Pd6ZnAl", "space_group": "P4/mmm", "property": "electric field gradients and quadrupole couplings", "method": {"name": "r²SCAN", "program": "our DFT code", "known_error": "In our tests on 74 crystals, 83 quadrupole couplings of various elements lay typically 10% from the measured ones, and within 25% four times in five, though small ones can be far off."}, "notes": ["The gradients are for atoms at rest. Vzz is the tensor's principal value of largest size. A coupling is the size of eQVzz/h, for the isotope's tabulated quadrupole moment Q (Stone, IAEA, INDC(NDS)-0833, 2021). A site's number counts its element's sites in the structure's order."], "caution": "Some of these results are doubtful; see the notes after them.", "values": {"sites": {"Pd1": {"Vzz_1e21_V_per_m2": -1.04, "asymmetry": 0.0, "isotope": "105Pd", "quadrupole_coupling_size_MHz": 16.6, "highest_NQR_line_MHz": 4.98}, "Pd2": {"Vzz_1e21_V_per_m2": -3.49, "asymmetry": 0.0, "isotope": "105Pd", "quadrupole_coupling_size_MHz": 55.8, "highest_NQR_line_MHz": 16.7}, "Pd3": {"Vzz_1e21_V_per_m2": -2.49, "asymmetry": 0.02, "isotope": "105Pd", "quadrupole_coupling_size_MHz": 39.7, "highest_NQR_line_MHz": 11.9}, "Zn": {"Vzz_1e21_V_per_m2": 0.47, "asymmetry": 0.0, "isotope": "67Zn", "quadrupole_coupling_size_MHz": 1.38, "highest_NQR_line_MHz": 0.415}, "Al": {"Vzz_1e21_V_per_m2": -0.23, "asymmetry": 0.0, "Vzz_axis": "along c", "isotope": "27Al", "quadrupole_coupling_size_MHz": 0.806, "highest_NQR_line_MHz": 0.242}}}, "structure": {"cell": {"a": 3.873, "c": 7.74}, "sites": [["Pd", "1a", 0, 0, 0], ["Pd", "1b", 0, 0, 0.5], ["Pd", "4i", 0, 0.5, 0.2525], ["Zn", "1c", 0.5, 0.5, 0], ["Al", "1d", 0.5, 0.5, 0.5]], "relaxed_in": "r²SCAN", "starting_structure": "a guess, made by putting other elements into a known structure and scaling its cell"}, "ground_state": {"method": "r²SCAN", "program": "our DFT code", "energy_above_hull_meV_per_atom": 58, "magnetic_order": "none"}, "notes_on_the_results": {"notes": ["By Löwdin's projections, Al's p orbital along the axis of Vzz holds 0.74 electrons, and the two across it 0.69 each on average. These counts move charge from anions to cations, so they compare only between sites with like neighbours, and to about 0.03 electron. In our tests an imbalance of under 0.2 electron followed the gradient poorly.", "The gradient at Pd1, Pd2 and Pd3 is what is left of large parts that cancel. In our repeats of gradients over 0.3 × 10²¹ V/m² that passed our other checks, our DFT code's and VASP's sizes differed by over a quarter at 3 of 36 sites of Pd and 12 of 55 of Pt.", "At Pd1, Pd2, Pd3 and Zn, a coarser mesh of k-points may change the gradient by up to a quarter, or by 0.04 × 10²¹ V/m² where it is small."]}, "run_times": {"this_property": ["Our DFT code, r²SCAN single point with electric field gradients (8 atoms, 3,388 k-points): 15 s on 16 vCPUs (AMD EPYC).", "Our DFT code, r²SCAN single point with electric field gradients (8 atoms, 1,620 k-points): 29 s on 4 vCPUs (Intel Xeon).", "Our DFT code, r²SCAN single point (8 atoms, 810 k-points): 17 s on 4 vCPUs (AMD EPYC).", "Together these used 7.1 vCPU-minutes."]}}